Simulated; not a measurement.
{"formula": "SrCN2", "space_group": "R-3m", "property": "the band gap in LAK, TASK, mTASK or HLE17, semilocal stand-ins for a hybrid", "method": {"name": "a meta-GGA made for gaps, starting from the crystal as relaxed in r²SCAN", "program": "VASP 6.6.1", "settings": {"functional": "TASK"}, "run_in": "TASK", "in_general": "Each meta-GGA is self-consistent on the ground state's structure and magnetic order, without spin–orbit coupling. Against measured gaps, our mean signed errors for s–p semiconductors and for insulators over 4.5 eV were: TASK +0.1 and −0.5 eV, mTASK +0.4 and +0.5, LAK −0.2 and −2.4, HLE17 −0.3 and −1.7, and r²SCAN −0.6 and −2.5. All were low for oxides with empty d shells, and TASK averaged −0.7 in oxides and fluorides. VASP gives the levels, and our own scripts find the band edges. Any check in GPAW calls Libxc through a wrapper of our own for LAK and HLE17, and makes some of its PAW files afresh."}, "values": {"band_gap_in_TASK_in_eV": 5.83, "excess_of_the_least_direct_gap_over_the_band_gap_in_TASK_in_eV": 0.14}, "structure": {"cell": {"a": 3.973, "c": 15.095}, "sites": [["Sr", "3a", 0, 0, 0], ["C", "3b", 0, 0, 0.5], ["N", "6c", 0, 0, 0.4185]], "relaxed_in": "r²SCAN", "starting_structure": "a measured one from the Crystallography Open Database"}, "notes_on_the_results": {"notes": ["Band gap in TASK, by VASP, on the structure that r²SCAN gave: 5.83 eV, indirect, from the zone-boundary point k = (0, 0, 1.5) to the zone-boundary point k = (0.5, 0, 0.5). The least direct gap is 5.97 eV, at the zone-boundary point k = (0, 0, 1.5). Here k is in the reciprocal axes of the conventional cell.", "Band gap in r²SCAN itself, by our DFT code in the ground state: 3.55 eV, indirect, from the zone-boundary point k = (0, 0, 1.5) to Γ."]}, "run_times": {"this_calculation": ["VASP, TASK ground state and band-edge search (4 atoms, 196 k-points): 30 s on 16 vCPUs (Intel Xeon)."]}}